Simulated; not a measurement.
{"formula": "Mg5(BO3)3F", "space_group": "Pnma", "property": "band gap", "method": {"name": "HSE06, without phonons or spin–orbit coupling, but for the values that name the coupling", "program": "dft"}, "notes": ["HSE06's band edges were sought on its k-mesh, at points where the ground state's bands lie at or near their edges, and where its own levels pointed to a narrower gap. So a place that symmetry doesn't fix is usually taken from those bands, and is only rough.", "Coordinates of k are in the reciprocal axes of the conventional cell."], "structure": {"cell": {"a": 10.046, "b": 14.822, "c": 4.528}, "sites": [["Mg", "4c", 0.0808, 0.25, 0.0027], ["Mg", "8d", 0.1312, 0.0571, 0.4996], ["Mg", "8d", 0.1515, 0.6487, 0.4891], ["B", "4c", 0.2223, 0.25, 0.4538], ["B", "8d", 0.0743, 0.576, 0.0354], ["O", "4c", 0.2537, 0.25, 0.7486], ["O", "8d", 0.0079, 0.1352, 0.8112], ["O", "8d", 0.0542, 0.5546, 0.7431], ["O", "8d", 0.1845, 0.5455, 0.194], ["O", "8d", 0.2007, 0.171, 0.2975], ["F", "4c", 0.4427, 0.25, 0.1849]], "relaxed_in": "r²SCAN", "starting_structure": "a calculated one from the Materials Project"}, "values": {"band_gap_eV": 7.27, "gap_type": "indirect", "valence_top_at": "near k = (0, 0, 0.44)", "conduction_bottom_at": "Γ", "least_direct_gap_eV": 7.56, "least_direct_gap_at": "Γ", "band_gap_with_spin_orbit_eV": 7.27}, "ground_state": {"method": "r²SCAN", "program": "dft", "energy_above_hull_meV_per_atom": 0, "band_gap_eV": 6.17, "magnetic_order": "none"}, "notes_on_the_results": {"notes": ["Spin–orbit coupling doesn't change the gap in r²SCAN on this structure, and so is taken not to change HSE06's."], "on_the_method": {"known_error": "In our tests on 19 crystals other than halides to which it gave over 6 eV, HSE06 missed the measured gap, mostly an edge of absorption, by 0.65 eV on average, and was usually too narrow."}}, "run_times": {"this_property": ["HSE06 single point with band energies (72 atoms, 8 k-points, bands at 5 k-points): 61 s on 32 vCPUs (AMD EPYC).", "r²SCAN+SOC single point with band energies (72 atoms, 16 k-points, with a search for the band edges over many further k-points): 53 s on 16 vCPUs (AMD EPYC).", "Together these used 47 vCPU-minutes.", "Of these, the runs added for a study of the band edges with spin–orbit coupling (methods run: r²SCAN+SOC) used 14 vCPU-minutes.", "A calculation may also rest on runs that weren't added for it."]}}